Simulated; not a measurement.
{"formula": "InGa2AlS6", "space_group": "C2/c", "property": "band gap", "method": {"name": "HSE06, without phonons or spin–orbit coupling, but for the values that name the coupling", "program": "dft", "known_error": "In our tests on 150 semiconductors to which it gave 1 to 4 eV, HSE06 missed the measured gap by 0.3 eV on average, and was up to about 1 eV too narrow in ionic ones."}, "values": {"band_gap_eV": 2.28, "gap_type": "direct", "valence_top_at": "Γ", "conduction_bottom_at": "Γ", "least_direct_gap_eV": 2.28, "band_gap_with_spin_orbit_eV": 2.28}, "structure": {"cell": {"a": 11.957, "b": 10.953, "c": 6.369, "beta": 102.04}, "sites": [["In", "4e", 0, 0.2326, 0.25], ["Ga", "8f", 0.192, 0.0935, 0.8027], ["Al", "4e", 0, 0.5976, 0.25], ["S", "8f", 0.1085, 0.4213, 0.1141], ["S", "8f", 0.1273, 0.2663, 0.6228], ["S", "8f", 0.1314, 0.0768, 0.1133]], "relaxed_in": "r²SCAN", "starting_structure": "a calculated one from the Alexandria database"}, "ground_state": {"method": "r²SCAN", "program": "dft", "energy_above_hull_meV_per_atom": 43, "band_gap_eV": 1.75, "magnetic_order": "none"}, "notes_on_the_results": {"notes": ["Spin–orbit coupling doesn't change the gap in r²SCAN on this structure, and so is taken not to change HSE06's."]}, "run_times": {"this_property": ["HSE06 single point with band energies (20 atoms, 30 k-points, bands at 6 k-points): 36 s on 16 vCPUs (AMD EPYC).", "r²SCAN+SOC single point with band energies (20 atoms, 30 k-points, with a search for the band edges over many further k-points): 20 s on 16 vCPUs (AMD EPYC).", "Together these used 15 vCPU-minutes.", "Of these, the runs added for a study of the band edges with spin–orbit coupling (methods run: r²SCAN+SOC) used 5.3 vCPU-minutes.", "A calculation may also rest on runs that weren't added for it."]}}